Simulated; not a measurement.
{"formula": "Ca2CeThP4", "space_group": "P2/m", "property": "spin–orbit splittings at the band edges", "method": {"name": "r²SCAN with spin–orbit coupling", "program": "dft", "known_error": "In our tests on 11 semiconductors with no atom heavier than tellurium, r²SCAN's split-off energies were typically 5% under the measured ones (in Carrier and Wei, arXiv:cond-mat/0403409), while its gaps are usually too narrow, and its spin splittings have had only one test against measurement (Sakano et al., arXiv:1205.3005)."}, "notes": ["The bands, and so the gap, were made self-consistent with spin–orbit coupling, with no atom moved.", "The crystal has an inversion, which with time reversal keeps every level twofold, so no band's spins are split.", "Coordinates of k are in the reciprocal axes of the conventional cell.", "The remaining notes are on the crystal's structure and ground state.", "r²SCAN leaves the 4f electron of trivalent Ce at the Fermi level, which can make an insulator a metal. A partly filled 4f shell has several states in r²SCAN, and a calculation can end in one that is up to 0.1 eV per atom above the lowest."], "caution": "The crystal's structure or ground state is in some doubt; see the notes after the results.", "values": {"r²SCAN_gap_without_the_coupling_eV": 0.79, "r²SCAN_gap_with_the_coupling_eV": 0.71, "valence_top_at": "Γ", "conduction_bottom_at": "zone-boundary point k = (0.5, 0, −0.5)", "valence_spin_splitting_meV": 0, "valence_spin_splitting_coefficient_α_eV_Å": 0, "conduction_spin_splitting_meV": 0, "conduction_spin_splitting_coefficient_α_eV_Å": 0}, "structure": {"cell": {"a": 7.091, "b": 4.159, "c": 7.199, "beta": 109.8}, "sites": [["Ca", "1a", 0, 0, 0], ["Ca", "1f", 0, 0.5, 0.5], ["Ce", "1e", 0.5, 0.5, 0], ["Th", "1g", 0.5, 0, 0.5], ["P", "2m", 0.2653, 0, 0.7588], ["P", "2n", 0.2618, 0.5, 0.2504]], "relaxed_in": "r²SCAN+rVV10", "starting_structure": "a calculated one from the Alexandria database"}, "ground_state": {"method": "r²SCAN+rVV10", "program": "dft", "energy_above_hull_meV_per_atom": 2, "magnetic_order": "none"}, "notes_on_the_results": {"notes": ["Without the coupling, the conduction edge at the zone-boundary point k = (0.5, 0, −0.5) has three levels within 181 meV. With it, the second pair of levels there lies 143 meV higher than the first, and the third 279 meV higher. The closest fit to one threefold level has a split-off energy of 166 meV, with the reverse of the coupling's sign in p orbitals. That doesn't count as a value, since they may be unrelated f levels of Ce or Th.", "Without the coupling, the valence edge isn't a threefold level that lies clear of the other bands, so it gets no split-off energy.", "The remaining notes are on the crystal's structure and ground state.", "At its size, the gap in r²SCAN+rVV10 is typically 20 to 40% too narrow, by our tests, and can be under half the real one.", "Its Ce comes out tetravalent, with no moment, which is doubtful in a compound without N, O, F or Cl: in our tests Ce was trivalent in all 30 such compounds that had a gap and a measured structure, though most of their formulas ask for that. So the real crystal, if it exists, may have moments on Ce, and then a narrower gap or none, whatever the method's usual error."]}, "run_times": {"this_property": ["r²SCAN single point, 2 runs (8 atoms): 7 s (48 k-points) and 12 s (210 k-points) on 4 vCPUs (AMD EPYC).", "r²SCAN single point with band energies (8 atoms, 120 k-points, bands at 209 k-points): 10 s on 16 vCPUs (AMD EPYC).", "r²SCAN single point with band energies, 2 runs (8 atoms, 120 k-points): 6 s (bands at 11 k-points) and 8 s (bands at 21 k-points) on 4 vCPUs (AMD EPYC).", "r²SCAN+SOC single point with band energies (8 atoms, 80 k-points, with a search for the band edges over many further k-points): 13 s on 16 vCPUs (Intel Xeon).", "Together these used 8.3 vCPU-minutes."]}}